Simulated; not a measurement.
{"formula": "Rh3SnTe5", "space_group": "P2/m", "property": "Bader charges", "method": {"name": "r²SCAN, with Bader's analysis of the density", "program": "our DFT code", "known_error": "In our tests on over 100 crystals, our DFT code's and VASP's mean charges of an element differed by 0.01 e in the median, and by about 0.3 e at most, in perchlorates, where our DFT code's match a calculation with all the electrons."}, "notes": ["Sites are numbered by element in the order of the structure's list, and are given only where an element's atoms differ by 0.05 e or more.", "A Bader charge is not an oxidation state: in a salt it's usually smaller, and in an alloy it also counts how the atoms share the space.", "Our own script averages the atoms' charges, and gives any maximum of the density on a bond between two like atoms of a non-metal or metalloid to those atoms.", "Electrons between the atoms, as in an electride, count as an atom's unless the density has a maximum there.", "The values leave out spin–orbit coupling."], "values": {"mean_charges_e": {"Rh": -0.32, "Sn": 0.65, "Te": 0.06}, "charges_of_unlike_sites_e": {"Rh1": -0.17, "Rh2": -0.2, "Rh3": -0.32, "Rh4": -0.45, "Te1": -0.12, "Te2": 0.1, "Te3": 0.11, "Te4": 0.13, "Te5": 0.09}, "mean_basin_volumes_Å3": {"Rh": 18.8, "Sn": 22.4, "Te": 26.8}}, "structure": {"cell": {"a": 5.421, "b": 4.053, "c": 19.363, "beta": 90.75}, "sites": [["Rh", "1a", 0, 0, 0], ["Rh", "1h", 0.5, 0.5, 0.5], ["Rh", "2m", 0.0047, 0, 0.6667], ["Rh", "2n", 0.4944, 0.5, 0.8347], ["Sn", "2m", 0.229, 0, 0.211], ["Te", "2m", 0.2065, 0, 0.8768], ["Te", "2m", 0.2203, 0, 0.5437], ["Te", "2n", 0.2769, 0.5, 0.7141], ["Te", "2n", 0.2819, 0.5, 0.0459], ["Te", "2n", 0.2808, 0.5, 0.375]], "relaxed_in": "r²SCAN", "starting_structure": "a calculated one from the Alexandria database"}, "ground_state": {"method": "r²SCAN", "program": "our DFT code", "energy_above_hull_meV_per_atom": 5, "magnetic_order": "none"}, "run_times": {"this_property": ["Our DFT code, r²SCAN single point with Bader charges (18 atoms, 224 k-points): 46 s on 16 vCPUs (Intel Xeon)."]}}